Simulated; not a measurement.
{"material": "amorphous SiO₂/largely crystalline HfO₂ with an oxide layer of 75% Sc and 25% Nb", "family": "dipole layers between amorphous silica and largely crystalline hafnia", "design": {"dopant": "Sc", "codopant": "Nb", "share": 25}, "added_cations_1e14_per_cm2": {"Nb": 1.81, "Sc": 5.44}, "method": "Learned potentials made this structure. NEP89 quenched the two films, and PET-MAD relaxed them, and then, with every mass set to 25 u, melted the middle of the stack at 5000 K, held it at 3200 K for 4.5 ps, cooled it to 1400 K in 9 ps and then to 100 K, and relaxed it. r²SCAN at 500 eV (PAW, Γ point, dipole correction) then relaxed it for up to 12 steps, towards 0.12 eV/Å. Atoms tagged 0 stayed where the potentials put them, and those tagged 2 moved as one body. The undoped stacks' and crystalline oxides' values were calculated beforehand in the DFT code, with the same PAW files. A threshold shift is the vacuum step of a blank, which is the same stack with a layer of HfO₂, less this stack's.", "check_against_measurements": "This method missed its check: for six elements, differences between mean shifts were 0.32 V off, where 0.25 was allowed and predicting no change gives 0.44. That supports a large change's direction, and not its size. The other quantities are unchecked. No measured shift was compared for Nb. Measured with Sc alone, in other stacks: −0.05 V for a whole film of its oxide, with fixed charge taken out (Adachi et al., ECS Transactions 11(4), 157, 2007).", "limits": "There is no silicon channel, gate metal or fixed charge, and the layer was put at the interface by hand. The potentials have no explicit long-range electrostatics. PET-MAD's energies favour large dipoles more than r²SCAN's do, so it probably exaggerates differences between layers. The slab's free faces can set its gap. The melt's height is fixed by an assumed volume for each oxide, which the added thickness mostly repeats.", "note": "This is one small glass. Its step scatters from glass to glass by 0.6 to 1.2 V, depending on the layer, so only the mean of many is a prediction. A state's shares are as the DFT code divides it among the atoms, and another division would give other shares.", "zero_of_the_shifts": "The blank only adds HfO₂ to HfO₂, which should shift nothing, yet its vacuum step lies 0.26 ± 0.05 V from that of the stack with no layer, for an unknown cause. So the zero of these shifts is unsure by about that much, and those from the blank were mostly more negative than the measured ones. This layer's mean shift is negative from the blank and positive from the stack with no layer, so the calculation doesn't show which way it moves a threshold.", "threshold_shift_of_all_cells_V": {"mean": -0.209, "standard_error": 0.058, "cells": 128, "mean_from_the_stack_with_no_layer": 0.055}, "r2SCAN": {"vacuum_step_hafnia_less_silica_eV": -1.167, "slab_gap_eV": 3.63, "highest_filled_state_shares": {"Si": 0.0, "O": 0.96, "Hf": 0.04, "Nb": 0.0, "Sc": 0.0}, "lowest_empty_state_shares": {"Si": 0.0, "O": 0.32, "Hf": 0.08, "Nb": 0.52, "Sc": 0.08}, "threshold_shift_V": -0.808, "largest_force_left_eV_per_angstrom": 0.098, "dopants": {"Nb": {"effective_coordination_number": 5.0, "oxygen_bond_angstrom": 1.951, "share_of_its_oxygens_on_Si": 0.27, "share_of_its_oxygens_on_Hf": 0.45}, "Sc": {"effective_coordination_number": 4.97, "oxygen_bond_angstrom": 2.08, "share_of_its_oxygens_on_Si": 0.31, "share_of_its_oxygens_on_Hf": 0.58}}, "Si_O_Si_bridges": 43, "oxygens_on_one_Si": 10, "O_O_bonds": 0}, "structure_from_the_learned_potentials": {"cell_angstrom": [10.5, 10.5, 29.0], "elements": "Si Si O O O Si O Si Si O O Si O O Si O O O O O O Si O O Si Si Si Si O O O Si O O O O Si O Si O O O O O Si O O O Si O O Si O Si O O Si O O O Si O Si O O O O O Si O Si O O O O Hf O Hf O Hf O O Hf O Hf Hf O O Hf O O O Hf O Hf O Hf O O O Hf O Hf O Hf Hf O Hf O O O O O O O O O O O O Hf O O O O Hf Hf O O Hf O O O Hf Hf Hf O Hf O O Hf O O O Nb O Sc O O O O O O O O O Sc O O Sc Sc O Nb O Sc Sc", "tags": "0110110001000111101101101011110110011101111111001001001110100000110001002121111122221222211212122111112211122121112121212212121212222122211122111111111111111111111111", "positions_angstrom": [[5.265, 9.789, 6.444], [7.534, 5.752, 9.495], [4.52, 9.231, 14.782], [4.364, 3.748, 6.849], [8.547, 5.105, 10.584], [1.087, 4.482, 13.007], [2.082, 4.79, 7.499], [4.171, 7.804, 8.457], [0.012, 1.104, 7.171], [3.65, 9.929, 12.115], [4.382, 6.175, 8.177], [0.307, 8.926, 6.179], [2.952, 1.602, 7.654], [9.225, 1.908, 12.329], [9.895, 7.871, 11.294], [4.556, 10.038, 17.761], [6.741, 6.124, 13.168], [5.263, 8.869, 7.821], [7.219, 2.64, 13.848], [0.383, 8.561, 12.33], [6.665, 4.502, 8.97], [4.293, 8.505, 11.639], [1.808, 2.937, 9.385], [0.81, 10.486, 6.282], [0.088, 1.69, 13.228], [8.231, 9.89, 6.416], [3.941, 7.726, 14.405], [6.963, 7.183, 11.99], [5.897, 8.498, 12.062], [1.205, 0.895, 12.339], [0.596, 0.721, 8.669], [5.7, 2.777, 14.573], [0.56, 5.7, 13.946], [3.448, 6.298, 5.808], [4.139, 8.991, 5.518], [9.368, 8.545, 9.92], [2.717, 0.717, 11.762], [6.943, 2.597, 11.033], [2.056, 1.378, 8.987], [3.704, 7.502, 12.797], [0.189, 6.558, 10.705], [2.515, 7.371, 15.107], [6.646, 6.737, 10.432], [4.856, 3.731, 13.584], [10.148, 5.062, 10.458], [2.657, 4.565, 12.563], [1.498, 8.148, 5.388], [10.365, 4.466, 8.976], [7.604, 1.923, 12.375], [6.758, 9.815, 5.758], [2.825, 8.132, 7.599], [5.938, 3.357, 9.947], [8.307, 6.558, 8.269], [2.994, 7.885, 5.991], [4.042, 8.094, 10.081], [2.723, 0.543, 10.152], [3.931, 3.612, 12.261], [8.932, 0.849, 6.808], [0.157, 9.362, 18.07], [9.318, 9.075, 5.49], [3.603, 5.219, 7.069], [0.397, 2.699, 7.06], [4.455, 2.186, 7.455], [5.073, 0.924, 6.618], [4.758, 3.992, 10.898], [0.282, 4.19, 11.626], [5.297, 2.321, 8.854], [10.45, 8.149, 7.598], [1.056, 3.74, 8.169], [7.11, 8.384, 14.589], [9.045, 8.014, 8.427], [8.076, 9.159, 7.849], [2.174, 5.614, 23.552], [7.432, 4.453, 18.118], [9.17, 5.614, 23.549], [8.998, 7.975, 17.348], [9.15, 6.918, 19.097], [3.891, 5.815, 19.544], [9.005, 6.476, 15.917], [7.494, 0.484, 19.45], [9.163, 2.804, 23.608], [2.168, 0.363, 23.558], [0.421, 1.655, 23.186], [0.425, 0.402, 21.602], [9.077, 3.218, 18.306], [9.176, 9.493, 22.089], [9.174, 0.365, 23.56], [0.42, 3.128, 21.8], [3.922, 6.903, 23.184], [9.13, 9.807, 20.059], [5.683, 7.014, 19.706], [5.671, 8.053, 23.611], [7.405, 5.89, 19.476], [5.667, 0.363, 23.545], [5.733, 8.466, 18.283], [7.429, 0.396, 21.602], [2.172, 4.241, 22.081], [0.79, 6.72, 17.59], [2.243, 4.456, 19.886], [2.311, 9.672, 16.906], [5.755, 3.202, 18.133], [5.704, 9.713, 19.956], [9.167, 4.239, 22.082], [7.408, 5.65, 21.602], [1.952, 8.29, 18.339], [3.955, 0.658, 19.381], [1.998, 1.638, 19.136], [5.665, 4.243, 22.085], [2.174, 2.806, 23.609], [2.222, 9.697, 19.855], [2.172, 8.056, 23.61], [10.026, 8.899, 15.7], [4.091, 1.991, 17.652], [5.687, 1.739, 19.611], [7.426, 8.374, 21.799], [9.205, 1.786, 19.733], [5.667, 5.611, 23.563], [6.996, 7.093, 17.4], [3.91, 0.394, 21.597], [2.111, 6.947, 19.853], [5.672, 9.485, 22.081], [5.664, 2.804, 23.609], [7.463, 1.908, 17.79], [3.923, 8.37, 21.792], [0.424, 4.085, 18.073], [3.917, 1.654, 23.178], [2.298, 3.082, 17.616], [3.919, 3.118, 21.784], [5.597, 4.47, 19.894], [7.421, 6.903, 23.186], [0.425, 8.374, 21.789], [0.426, 5.651, 21.597], [7.414, 3.124, 21.79], [0.252, 0.45, 19.442], [0.424, 6.907, 23.18], [2.173, 9.492, 22.083], [3.926, 5.647, 21.6], [0.508, 5.651, 19.452], [5.92, 3.451, 16.008], [9.196, 3.609, 16.198], [7.417, 1.657, 23.18], [9.177, 8.054, 23.612], [4.897, 6.621, 15.166], [3.801, 7.281, 17.895], [6.336, 9.993, 14.181], [3.982, 4.564, 17.858], [3.692, 0.446, 16.076], [1.586, 9.902, 14.573], [7.263, 0.286, 15.48], [5.017, 1.282, 14.658], [2.036, 4.479, 16.095], [9.186, 4.537, 19.965], [10.039, 1.014, 14.62], [7.546, 9.462, 18.023], [0.744, 3.082, 13.778], [7.014, 0.418, 12.621], [0.04, 5.09, 15.958], [3.51, 2.055, 12.158], [10.052, 1.246, 17.328], [0.735, 8.081, 14.182], [3.383, 5.88, 16.335], [2.005, 1.623, 16.213], [0.68, 10.447, 16.114], [8.511, 7.639, 12.125], [8.55, 1.793, 15.814], [7.041, 6.47, 15.11]]}, "structure_after_r2SCAN": {"cell_angstrom": [10.5, 10.5, 29.0], "elements": "Si Si O O O Si O Si Si O O Si O O Si O O O O O O Si O O Si Si Si Si O O O Si O O O O Si O Si O O O O O Si O O O Si O O Si O Si O O Si O O O Si O Si O O O O O Si O Si O O O O Hf O Hf O Hf O O Hf O Hf Hf O O Hf O O O Hf O Hf O Hf O O O Hf O Hf O Hf Hf O Hf O O O O O O O O O O O O Hf O O O O Hf Hf O O Hf O O O Hf Hf Hf O Hf O O Hf O O O Nb O Sc O O O O O O O O O Sc O O Sc Sc O Nb O Sc Sc", "tags": "0110110001000111101101101011110110011101111111001001001110100000110001002121111122221222211212122111112211122121112121212212121212222122211122111111111111111111111111", "positions_angstrom": [[5.265, 9.789, 6.444], [7.547, 5.739, 9.472], [4.67, 9.067, 14.644], [4.364, 3.748, 6.849], [8.551, 5.104, 10.579], [1.188, 4.396, 12.894], [2.082, 4.79, 7.499], [4.171, 7.804, 8.457], [0.012, 1.104, 7.171], [3.794, 9.895, 12.052], [4.382, 6.175, 8.177], [0.307, 8.926, 6.179], [2.952, 1.602, 7.654], [9.359, 1.796, 12.146], [9.93, 7.884, 11.242], [4.764, 9.78, 17.477], [6.87, 5.936, 13.008], [5.263, 8.869, 7.821], [7.328, 2.495, 13.63], [0.46, 8.564, 12.231], [6.665, 4.502, 8.97], [4.342, 8.435, 11.612], [1.809, 2.932, 9.389], [0.81, 10.486, 6.282], [0.193, 1.594, 13.08], [8.231, 9.89, 6.416], [4.057, 7.584, 14.315], [7.04, 7.092, 11.931], [5.936, 8.378, 12.082], [1.347, 0.841, 12.232], [0.596, 0.721, 8.669], [5.84, 2.581, 14.39], [0.718, 5.637, 13.819], [3.448, 6.298, 5.808], [4.139, 8.991, 5.518], [9.366, 8.577, 9.902], [2.853, 0.659, 11.674], [7.052, 2.482, 10.887], [2.056, 1.378, 8.987], [3.678, 7.432, 12.721], [0.196, 6.566, 10.634], [2.677, 7.202, 15.082], [6.672, 6.76, 10.366], [4.923, 3.626, 13.566], [10.15, 5.073, 10.438], [2.752, 4.474, 12.469], [1.498, 8.148, 5.388], [10.365, 4.466, 8.976], [7.736, 1.762, 12.187], [6.758, 9.815, 5.758], [2.825, 8.132, 7.599], [6.01, 3.318, 9.917], [8.307, 6.558, 8.269], [2.994, 7.885, 5.991], [4.065, 8.058, 10.067], [2.795, 0.494, 10.07], [4.043, 3.545, 12.21], [8.932, 0.849, 6.808], [0.325, 9.082, 17.807], [9.318, 9.075, 5.49], [3.603, 5.219, 7.069], [0.397, 2.699, 7.06], [4.455, 2.186, 7.455], [5.073, 0.924, 6.618], [4.896, 3.99, 10.904], [0.333, 4.175, 11.548], [5.297, 2.321, 8.854], [10.45, 8.149, 7.598], [1.056, 3.74, 8.169], [7.228, 8.2, 14.467], [9.045, 8.014, 8.427], [8.076, 9.159, 7.849], [2.345, 5.308, 23.262], [7.598, 4.154, 17.895], [9.341, 5.308, 23.258], [9.183, 7.735, 17.114], [9.32, 6.648, 18.852], [4.064, 5.553, 19.272], [9.152, 6.256, 15.691], [7.659, 0.184, 19.174], [9.334, 2.498, 23.318], [2.34, 0.057, 23.268], [0.592, 1.349, 22.896], [0.596, 0.096, 21.312], [9.252, 2.938, 18.094], [9.348, 9.187, 21.798], [9.346, 0.059, 23.269], [0.591, 2.822, 21.509], [4.093, 6.598, 22.894], [9.296, 9.502, 19.762], [5.841, 6.734, 19.451], [5.843, 7.747, 23.321], [7.567, 5.626, 19.195], [5.838, 0.057, 23.254], [5.889, 8.183, 18.009], [7.601, 0.09, 21.311], [2.344, 3.935, 21.79], [0.905, 6.464, 17.327], [2.415, 4.166, 19.576], [2.466, 9.549, 16.757], [5.925, 2.907, 17.918], [5.881, 9.406, 19.672], [9.338, 3.933, 21.792], [7.579, 5.344, 21.312], [2.128, 8.003, 18.029], [4.102, 0.355, 19.101], [2.154, 1.361, 18.885], [5.836, 3.937, 21.794], [2.345, 2.5, 23.318], [2.413, 9.392, 19.57], [2.343, 7.75, 23.32], [10.211, 8.686, 15.448], [4.235, 1.726, 17.416], [5.846, 1.43, 19.357], [7.598, 8.068, 21.509], [9.372, 1.496, 19.508], [5.838, 5.305, 23.272], [7.164, 6.781, 17.19], [4.081, 0.088, 21.306], [2.27, 6.672, 19.56], [5.844, 9.179, 21.791], [5.836, 2.498, 23.318], [7.644, 1.623, 17.566], [4.094, 8.064, 21.501], [0.578, 3.83, 17.813], [4.088, 1.348, 22.888], [2.462, 2.855, 17.404], [4.09, 2.812, 21.493], [5.752, 4.184, 19.628], [7.592, 6.597, 22.896], [0.596, 8.068, 21.499], [0.598, 5.345, 21.307], [7.586, 2.818, 21.499], [0.42, 0.17, 19.18], [0.596, 6.601, 22.89], [2.345, 9.186, 21.792], [4.097, 5.341, 21.31], [0.663, 5.393, 19.182], [6.123, 3.185, 15.837], [9.336, 3.387, 15.991], [7.589, 1.351, 22.89], [9.348, 7.748, 23.321], [5.058, 6.452, 14.946], [3.983, 7.016, 17.637], [6.477, 9.805, 13.976], [4.166, 4.297, 17.596], [3.836, 0.26, 15.841], [1.808, 9.718, 14.388], [7.396, 0.121, 15.258], [5.158, 1.093, 14.41], [2.197, 4.251, 15.868], [9.366, 4.268, 19.7], [10.182, 0.833, 14.427], [7.714, 9.177, 17.73], [0.796, 3.005, 13.658], [7.185, 0.245, 12.418], [0.187, 4.871, 15.782], [3.66, 1.993, 12.034], [10.22, 1.002, 17.124], [0.934, 7.892, 13.998], [3.605, 5.575, 16.072], [2.142, 1.442, 15.959], [0.849, 10.246, 15.902], [8.564, 7.614, 12.083], [8.681, 1.59, 15.615], [7.208, 6.267, 14.942]]}, "run_times": ["melt and quench of 2 cells with the learned potential PET-MAD, 64 runs (166 atoms): 2,977 to 4,756 s each on 4 vCPUs (AMD EPYC, Intel Xeon).", "r²SCAN relaxation, 128 runs (166 atoms): 106 to 1,069 s each on 16 vCPUs (AMD EPYC, Intel Xeon).", "HSE06 single point, 4 runs (166 atoms): 467 to 502 s each on 16 vCPUs (AMD EPYC)."]}